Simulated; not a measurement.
{"formula": "BaPdCl4", "space_group": "Pbcn", "property": "electric field gradients and quadrupole couplings", "method": {"name": "r²SCAN+rVV10", "program": "dft", "known_error": "In our tests on 74 crystals, 83 quadrupole couplings of various elements lay typically 10% from the measured ones, and within 25% four times in five, though small ones can be far off."}, "notes": ["The gradients are for atoms at rest. Vzz is the tensor's principal value of largest size. A coupling is the size of eQVzz/h, for the isotope's tabulated quadrupole moment Q (Stone, IAEA, INDC(NDS)-0833, 2021). A site's number counts its element's sites in the structure's order.", "The remaining notes are on the crystal's structure and ground state.", "In our tests on compounds of Rh, Ir, Pd, Pt or Au with oxygen or a halogen, the gap in r²SCAN+rVV10 was typically 30 to 50% narrower than HSE06's, which may itself be too wide."], "caution": "Some of these results are doubtful; see the notes after them.", "structure": {"cell": {"a": 6.849, "b": 12.544, "c": 7.408}, "sites": [["Ba", "4c", 0, 0.352, 0.25], ["Pd", "4a", 0, 0, 0], ["Cl", "8d", 0.1094, 0.1734, 0.5318], ["Cl", "8d", 0.2057, 0.4361, 0.6085]], "relaxed_in": "r²SCAN+rVV10", "starting_structure": "a measured one from the Crystallography Open Database"}, "values": {"sites": {"Ba": {"Vzz_1e21_V_per_m2": -3.44, "asymmetry": 0.89, "isotope": "137Ba", "quadrupole_coupling_size_MHz": 19.6, "highest_NQR_line_MHz": 11.0}, "Pd": {"Vzz_1e21_V_per_m2": null}, "Cl1": {"Vzz_1e21_V_per_m2": 16.8, "asymmetry": 0.27, "Vzz_axis": "towards a neighbouring Pd", "isotope": "35Cl", "quadrupole_coupling_size_MHz": 33.3, "highest_NQR_line_MHz": 16.8}, "Cl2": {"Vzz_1e21_V_per_m2": 16.5, "asymmetry": 0.24, "Vzz_axis": "towards a neighbouring Pd", "isotope": "35Cl", "quadrupole_coupling_size_MHz": 32.6, "highest_NQR_line_MHz": 16.4}}}, "ground_state": {"method": "r²SCAN+rVV10", "program": "dft", "energy_above_hull_meV_per_atom": 16, "magnetic_order": "none"}, "notes_on_the_results": {"notes": ["In 10²¹ V/m², Vzz comes out as −20.8 (asymmetry 0.02) at Pd. That isn't given as a value, since it's what is left of large parts that cancel, on which our codes have disagreed.", "By Löwdin's projections, Cl1's p orbital along the axis of Vzz holds 1.63 electrons, and the two across it 1.89 each on average; Cl2's p orbital along the axis of Vzz holds 1.63 electrons, and the two across it 1.89 each on average. These counts move charge from anions to cations, so they compare only between sites with like neighbours, and to about 0.03 electron. In our tests such counts followed large changes of a gradient, but not always those of about 10%.", "Where the asymmetry is near 1, Vzz's sign and axis say little."]}, "run_times": {"this_property": ["r²SCAN+rVV10 single point with electric field gradients (24 atoms, 72 k-points): 17 s on 16 vCPUs (AMD EPYC).", "r²SCAN+rVV10 single point (24 atoms, 72 k-points): 23 s on 16 vCPUs (AMD EPYC).", "Together these used 11 vCPU-minutes."]}}